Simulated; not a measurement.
{"formula": "Pb2SmAl3O8", "space_group": "Pn-3m", "property": "point defect", "of": {"defect": "Zr on Sm's site"}, "method": {"name": "HSE06 supercell at one k-point, with the atoms held where r²SCAN left them after a search in PBEsol, and corrected for its size", "program": "VASP 6.6.1, with our DFT code for the band gap and the permittivities, and pydefect 0.10.1 for the correction"}, "notes": ["Charges from +1 to −1 were calculated, in a supercell of 56 atoms whose images lie 9.5 Å apart. There, at one mean-value k-point, away from Γ, VASP relaxed twelve defect structures with PBEsol, and then, with r²SCAN, the best at each charge that the defect held. A relaxation stops, often at its first step in the second functional, once it is predicted to gain under 4 meV more in the first or 8 meV in the second, and that gain is counted. One that runs out of steps may have up to 50 meV left. The size correction (after Kumagai and Oba) uses a static permittivity of 14.6.", "Where Zr has a partly filled d or f shell, its levels are less sure, since its structures and spins come from semilocal functionals, and a hybrid too can misplace such a shell.", "Each charge's spin was chosen at a k-point that splits degenerate levels, and in PBEsol unless another came close there, so a higher one may be the true one. Only the nearest neighbours are listed, so longer bonds may be left out.", "In such a compound of Pb, HSE06's gap may be too wide as well as too narrow, and the levels' depths err with it.", "The remaining notes are on the crystal's structure and ground state.", "Sm is calculated as trivalent, with its 4f electrons held in the core, so their moment and levels are left out. Its PAW file is pslibrary's, regenerated with an added f projector that was set by agreement with VASP.", "Sm's empty 4f level may really lie below the conduction band, and narrow the gap.", "The gap in r²SCAN is usually too narrow, unless a real 4f level lies inside it.", "With spin–orbit coupling a gap in r²SCAN is usually too narrow, so it needn't be nearer the real one than the gap without.", "The ground state's values with spin–orbit coupling are our DFT code's without it, plus the changes that VASP finds in r²SCAN, since our DFT code can't add it with our PAW files that hold 4f electrons in the core."], "caution": "Some of these results are doubtful; see the notes after them.", "structure": {"origin_choice": 2, "cell": {"a": 9.506}, "sites": [["Pb", "8e", 0.3832, 0.3832, 0.3832], ["Sm", "4b", 0, 0, 0], ["Al", "12f", 0.5, 0.25, 0.75], ["O", "8e", 0.1404, 0.1404, 0.1404], ["O", "24k", 0.0928, 0.0928, 0.7642]], "relaxed_in": "r²SCAN", "starting_structure": "a measured one from the Crystallography Open Database"}, "values": {"host_band_gap_eV": 4.07, "stable_charges": null, "transition_levels": [{"charges": "+1/0", "above_valence_band_eV": null, "below_conduction_band_eV": null}, {"charges": "0/-1", "above_valence_band_eV": null, "below_conduction_band_eV": null}]}, "ground_state": {"method": "r²SCAN", "program": "our DFT code", "energy_above_hull_meV_per_atom": 18, "magnetic_order_without_4f_moments": "none"}, "notes_on_the_results": {"notes": ["The perfect crystal gains by a distortion that a defect or a carrier set off in another calculation, so it is probably unstable at 0 K, and these numbers are for the undistorted form.", "VASP then ran HSE06 on four of the defect's structures and on the perfect cell, with the atoms held. Those are the states that were stable in r²SCAN or might become so, with any other spin that lay lowest in PBEsol but that neither of the two could hold, and the hybrid hasn't tested any other charge. The valence-band top is the perfect cell's highest level, moved by r²SCAN's step from its k-point to the true top, and the gap of 4.1 eV is HSE06's by our DFT code. These values leave out spin–orbit coupling, which narrows the ground state's gap by 0.46 eV. The 4f electrons of Sm are held in the core, so any band edge, level or trapping that they would bring is left out.", "As the Fermi level rises through the gap, the defect's charge seems to go from +1 to 0, then −1. (+1/0) isn't settled: at a charge of 0, the study in r²SCAN, with self-interaction taken out, traps its electron, and the hybrid binds it less than that study does, and by under 0.6 eV if at all, on a structure from that study. Whatever that state's energy, the charges +1 and −1 cross 3.96 eV above the valence-band top and 0.12 eV below the conduction-band bottom, so the donor level is at least that deep. (0/−1) isn't settled: at a charge of 0, the study in r²SCAN, with self-interaction taken out, traps its electron, and the hybrid binds it less than that study does, and by under 0.6 eV if at all, on a structure from that study. The charge of −1 may not be stable at all, since the state at a charge of 0 may lie lower.", "Counting from the valence-band top, the study from r²SCAN's energies, in the same gap, has (+1/0) at 3.46 eV. That study's energy at a charge of 0 isn't plain r²SCAN's, whose self-interaction tends to spread a carrier. The trapped electron's energy is taken from its orbital, as calculated in the same structure without that carrier.", "At a charge of +1, it has 7 O at 2.05 to 2.38 Å, where Sm had 8 O at 2.31 to 2.57 Å (of which 1 O is now 3.82 Å away), and lies 0.3 Å off the site, and one O atom has moved 1.0 Å away from the defect's site. At a charge of −1, it has 7 O at 1.99 to 2.41 Å, where Sm had 8 O at 2.31 to 2.57 Å (of which 1 O is now 3.84 Å away), and lies 0.3 Å off the site, and one O atom has moved 0.9 Å away from the defect's site.", "With self-interaction taken out, the study in r²SCAN traps an electron 0.61 eV from the conduction-band bottom, at a charge of 0. Methods can differ by half an eV or more on such a carrier, even on one structure.", "These further numbers aren't settled. A state at a charge of 0 isn't counted, since a carrier is bound less than in r²SCAN with its self-interaction taken out. If it is counted, then by HSE06's own states, at +1, 0 and −1, (+1/0) lies 0.12 eV below the conduction-band bottom, and (0/−1) lies 0.12 eV below the conduction-band bottom.", "No starting structure put a second electron into the first one's distortion, so a state with two may lie lower than any here, which would deepen its level or add one.", "The remaining notes are on the crystal's structure and ground state.", "The ground state's band edges weren't searched for again with spin–orbit coupling, so its gap with that may be too wide."], "on_the_method": {"known_error": "Twenty donors' levels were 0.13 eV from measured ones on average, but the eight deeper than 0.1 eV were 0.3 off and the worst 1.2."}}, "run_times": {"this_property": ["Our DFT code, r²SCAN single point (56 atoms, 3×3×3 k-mesh): 30 s on 4 vCPUs (Intel Xeon).", "Our DFT code, HSE06 single point with band energies (56 atoms, 2×2×2 k-mesh, bands at 1 k-point): 3.1 min on 32 vCPUs (Intel Xeon).", "Our DFT code, r²SCAN single point with band energies (56 atoms, 3×3×3 k-mesh, bands at 4 k-points): 13 s on 16 vCPUs (Intel Xeon).", "Our DFT code, r²SCAN DFPT Γ-point phonons, permittivity and Born charges with their ground state (56 atoms, 3×3×3 k-mesh): 25 min on 16 vCPUs (AMD EPYC).", "pydefect, finite-size charge corrections, 21 runs: 1 to 5 s each on 4 vCPUs (AMD EPYC), summing to 52 s.", "Its runs, timed or not, include those on the perfect crystal, and the semilocal search for the defect's structures."]}}